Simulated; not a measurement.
{"formula": "Te2SeO7", "space_group": "Pmn2_1", "property": "band gap under pressure", "method": {"name": "r²SCAN+rVV10, from cells of slightly less and more volume with the shape and atoms relaxed, at 0 K", "program": "dft", "known_error": "In our tests of r²SCAN on nine mostly stiff crystals without moments, the gap's dE/d ln V was on average 1.0 eV from the measured one and its dE/dP 7 meV per GPa, though a soft crystal's error per GPa can be many times that."}, "notes": ["Its molecules, chains or layers are only weakly bound to one another, so the modulus, and any slope per GPa, is rough.", "The slopes leave out spin–orbit coupling, which can change them.", "The remaining notes are on the crystal's structure and ground state.", "The gap in r²SCAN+rVV10 is typically 20 to 30% too narrow, by our tests."], "values": {"gap_slope_with_pressure_meV_per_GPa": 47.0, "gap_slope_with_log_volume_eV": -1.61, "least_direct_gap_slope_with_log_volume_eV": -2.39, "hydrostatic_bulk_modulus_GPa": 34.3}, "structure": {"cell": {"a": 8.577, "b": 7.371, "c": 4.768}, "sites": [["Te", "4b", 0.2062, 0.1709, 0], ["Se", "2a", 0, 0.4595, 0.4315], ["O", "2a", 0, 0.103, 0.1293], ["O", "2a", 0, 0.3027, 0.6792], ["O", "2a", 0, 0.6649, 0.5561], ["O", "4b", 0.1588, 0.431, 0.2363], ["O", "4b", 0.2147, 0.9165, 0.8469]], "relaxed_in": "r²SCAN+rVV10", "starting_structure": "a calculated one from the Open Quantum Materials Database"}, "ground_state": {"method": "r²SCAN+rVV10", "program": "dft", "energy_above_hull_meV_per_atom": 37, "band_gap_eV": 3.64, "band_gap_with_spin_orbit_eV": 3.6, "magnetic_order": "none"}, "notes_on_the_results": {"notes": ["With 2% less and more volume (steps of 0.02 in ln V), and the shape and atoms relaxed, the pressure changes by +0.74 and −0.63 GPa, which is a bulk modulus of 34.3 GPa. Each 1% of volume changes a by 0.22%, b by 0.31% and c by 0.47%.", "The r²SCAN+rVV10 gap changes by +33 meV when squeezed and by −32 meV when stretched, so dE/d ln V is −1.61 eV and dE/dP is 47.0 meV per GPa.", "The least direct gap changes by +49 meV when squeezed and by −47 meV when stretched, so its dE/d ln V is −2.39 eV and its dE/dP is 69.6 meV per GPa."]}, "run_times": {"this_property": ["r²SCAN+rVV10 relaxation in a fixed cell, 6 runs (20 atoms, 144 k-points): from 16 s (1 step) to 2.1 min (7 steps) on 16 vCPUs (AMD EPYC), summing to 5.3 min.", "r²SCAN+rVV10 single point with band energies, 3 runs (20 atoms): from 13 s (45 k-points, bands at 45 k-points) to 16 s (45 k-points, bands at 39 k-points) on 16 vCPUs (AMD EPYC), summing to 43 s.", "Together these used 96 vCPU-minutes."]}}